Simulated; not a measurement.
{"formula": "CoZnIn", "space_group": "Pmmm", "property": "optical response and colour of a metal", "method": {"name": "r²SCAN", "program": "dft", "known_error": "In our tests on 21 metals, its reflectance near 633 nm missed the measured one by 4 percentage points in the median, but by 19 to 28 in copper, TiN and AuAl₂, and in an earlier test by 38 in VN."}, "notes": ["The spectrum is that of independent particles, without local fields or spin–orbit coupling. The free electrons' damping isn't calculated, but taken as 0.1 eV. The transitions between bands are smeared by 0.1 eV, and their lifetimes, which would smooth peaks and dips, are left out.", "A reflectance is a flat surface's at normal incidence, and the colour is that of its mirror reflection in daylight. They and ε are means over polarisations. The film is free-standing and has that mean ε, and the sunlight is AM1.5G. The sphere is far smaller than the wavelength, and a value for a range is a mean over photon energy.", "These are the figures of the magnetic order that is given, and can change much with that order. The plasma energy and colour can be far off if the moments are false.", "The lowest plasmon is taken as the first energy at which ε₁ rises through zero with an ε₂ under 2, or under 5 if that zero is sharp. The strongest peak of energy loss can lie far higher. Over 8 eV ε₁ often grazes zero, so the plasmon can be many eV wide, and another zero could have counted. Its energy hasn't been tested against measurement.", "The remaining notes are on the crystal's structure and ground state.", "r²SCAN puts the magnetic metals Cr, Fe and Co too low in energy beside many of their compounds, so one that has been made can seem unstable, most of all where that element is among its competing phases.", "r²SCAN can give a metal moments that are too large, or that the real one lacks, and can choose the wrong order."], "structure": {"cell": {"a": 2.822, "b": 4.129, "c": 4.383}, "sites": [["Co", "1a", 0, 0, 0], ["Zn", "1f", 0.5, 0.5, 0], ["In", "1d", 0.5, 0, 0.5]], "relaxed_in": "r²SCAN", "starting_structure": "a calculated one from the Alexandria database"}, "values": {"unscreened_plasma_energy_of_free_electrons_eV": 1.95, "least_unscreened_plasma_energy_over_polarisations_eV": 1.75, "polarisation_of_plasmon_and_onset": "along b", "lowest_plasmon_eV": 12.8, "interband_onset_eV": null, "reflectance_percent": {"450 nm": 50, "550 nm": 55, "633 nm": 56, "650 nm": 57}, "permittivity_at_633_nm": {"ε1": -2.1, "ε2": 20}, "interband_ε2": {"0.5 eV": 20, "0.75 eV": 30, "1 eV": 46, "1.25 eV": 48, "1.5 eV": 39, "2 eV": 19, "3 eV": 14, "5 eV": 8.6}, "plasmonic_quality_−ε1/ε2_at_633_nm": 0.11, "colour_CIELAB": {"L*": 79, "a*": 0, "b*": 5, "C*": 5}, "sunlight_absorbed_by_an_opaque_piece_percent": 42, "daylight_through_a_10_nm_film_percent": 26, "width_of_hyperbolic_range_eV": 0.0, "absorption_of_a_small_sphere_in_water_um2_per_um3": {"400 to 700 nm": 17, "700 to 1350 nm": 3.4}, "mean_interband_ε2_from_800_to_2500_nm": 39}, "ground_state": {"method": "r²SCAN", "program": "dft", "energy_above_hull_meV_per_atom": 90, "magnetic_order": "antiferromagnetic"}, "notes_on_the_results": {"notes": ["The free electrons' plasma energy is 1.95 eV (1.8 along a, 2.2 along b and 1.9 along c). The plasmon is given for light polarised along b, where the crystal conducts best. That polarisation's ε₁ first rises through zero at 0.27 eV, but with an ε₂ of 33 that is too damped to count as a plasmon. The lowest zero that is sharp, or has little loss, is the plasmon at 12.80 eV.", "Up to 8 eV, the mean ε₂ of the transitions between bands has a local peak of 57 at 1.1 eV. For light polarised along b, the ε₂ of the transitions between bands is already over 1 at 0.3 eV, the lowest energy that is looked at, so no onset is given. A clear window, in which it stays under 1 just above the plasmon, is looked for only where the plasmon lies under 5 eV.", "At 633 nm, by axis, ε is 6.8 + 17i along a, −5.4 + 20i along b and −7.6 + 22i along c. Depending on the polarisation, it reflects 47% along a, 59% along b and 62% along c, a contrast of 16 points by the unrounded values.", "The absorption of a small sphere of it in water has no strong, clear peak between 0.5 and 5 eV, but rises to 60 μm² per μm³ by 5 eV. The sphere's plasmon needs ε₁ near −3.5 and a small ε₂.", "From 1.17 eV to 2.93 eV, ε₁ is negative for one polarisation and positive for another, and that is the widest of several such stretches. But to count as hyperbolic it has to be larger in size than ε₂ in both, and no such range is 0.05 eV wide. Within that stretch it comes nearest at 2.32 eV, where ε is 9.6 + 18i along a, −6.3 + 13i along b and −6.0 + 15i along c."]}, "run_times": {"this_property": ["r²SCAN single point with independent-particle optics (6 atoms, 864 k-points, 84 bands, k·p interpolation between the k-points, spin-polarised): 2.9 min on 4 vCPUs (AMD EPYC)."]}}